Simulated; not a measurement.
{"formula": "Sr2MnSb2", "space_group": "Pnma", "property": "orbital make-up of the electronic states", "method": {"name": "r²SCAN+rVV10, with Löwdin's projections of the states", "program": "our DFT code", "known_error": "In our tests on 61 crystals, our DFT code and VASP agreed within 0.05 eV on a centre and 1 point on a share nine times in ten, but another choice of orbitals often changes a share by 10 to 60% of itself, and typically moves a centre by 0.1 eV, or by 0.3 for an early metal's d and 0.7 for a metal's p."}, "notes": ["Our DFT code projects the states on free atoms' orbitals, made orthogonal by Löwdin's method, and our own script averages over energy, so counts and shares are approximate.", "A shell's centre is the mean energy of the middle 80% of its filled states, over all its element's atoms, and its marks are the means around their 10% and 90% points. Its count includes its share of the bonds, so a formally empty shell has one too.", "Energies are from the valence-band top, and states are counted down to −12 eV, or −17 for Sb 5s and Sb 5p. A shell may have gaps between its marks, so its centre is a mean and needn't be a level. Weight in a distant band can pull a mark far out, and the centre too.", "The shares of the highest filled and the lowest empty state are means over any states that are degenerate with them. Those within 0.3 eV can differ, since a flatter band nearby can outweigh that state.", "The rest of the states lies in shells that aren't named, such as most elements' outer s, or in no orbital, as between the atoms. Most metals' empty p shells aren't projected on, so their neighbours' counts and shares take in part of that weight.", "The empty d shell of Sr is projected on for the shares, and not for the counts.", "The d shell of Sr is wide enough to take in part of the neighbours' states, so its weight in the filled states can be too high.", "These states are calculated without spin–orbit coupling, which would split Sb 5p.", "The remaining notes are on the crystal's structure and ground state.", "Without a U, the gap in r²SCAN+rVV10 of a compound with moments on an open d shell can be several times too narrow.", "r²SCAN+rVV10 can choose the wrong magnetic order, or give one to a crystal that really has none."], "values": {"filled_shells": {"Mn 3d": {"electrons_per_atom": 5.5, "centre_eV": -3.27, "lower_mark_eV": -3.9, "upper_mark_eV": -1.3}, "Sb 5s": {"electrons_per_atom": 1.8, "centre_eV": -8.7, "lower_mark_eV": -9.3, "upper_mark_eV": -7.0}, "Sb 5p": {"electrons_per_atom": 4.8, "centre_eV": -1.71, "lower_mark_eV": -3.5, "upper_mark_eV": -0.6}}, "shares_within_0.3_eV_of_the_valence_band_top_percent": {"Sb 5p": 65, "Mn 3d": 16, "Sr 4d": 15, "the rest": 3}, "shares_within_0.3_eV_of_the_conduction_band_bottom_percent": {"Mn 3d": 41, "Sr 4d": 40, "Sb 5p": 5, "Sb 5s": 1, "the rest": 13}, "shares_of_the_highest_filled_state_percent": {"Sb 5p": 63, "Mn 3d": 22, "Sr 4d": 12, "the rest": 3}, "shares_of_the_lowest_empty_state_percent": {"Sr 4d": 41, "Mn 3d": 37, "Sb 5p": 7, "Sb 5s": 1, "the rest": 14}}, "structure": {"cell": {"a": 15.971, "b": 14.508, "c": 8.255}, "sites": [["Sr", "4c", 0.1256, 0.25, 0.0035], ["Sr", "4c", 0.3733, 0.25, 0.0923], ["Sr", "8d", 0.1091, 0.0597, 0.6264], ["Sr", "8d", 0.1146, 0.5987, 0.0875], ["Mn", "4c", 0.0783, 0.25, 0.4033], ["Mn", "8d", 0.2024, 0.0876, 0.2586], ["Sb", "4c", 0.0013, 0.25, 0.707], ["Sb", "4c", 0.2478, 0.25, 0.4163], ["Sb", "8d", 0.0254, 0.0961, 0.2413], ["Sb", "8d", 0.2485, 0.5691, 0.4331]], "relaxed_in": "r²SCAN+rVV10", "starting_structure": "a measured one from the Crystallography Open Database"}, "ground_state": {"method": "r²SCAN+rVV10", "program": "our DFT code", "energy_above_hull_meV_per_atom": 0, "magnetic_order": "antiferromagnetic"}, "run_times": {"this_property": ["Our DFT code, r²SCAN+rVV10 single point with density of states, 2 runs (60 atoms, 3×3×3 k-mesh, 112-point k-mesh for the density of states, spin-polarised): 37 min each on 16 vCPUs (AMD EPYC).", "Of these, the runs added for the analysis of the shells (methods run: r²SCAN+rVV10) used 9.8 vCPU-hours.", "Of these, the runs added for the analysis of the band edges (methods run: r²SCAN+rVV10) used 9.9 vCPU-hours.", "A calculation may also rest on runs that weren't added for it."]}}